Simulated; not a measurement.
{"formula": "Ag7CuF12", "space_group": "P-1", "property": "a calculation that gave no result", "of": {"calculation": "magnetocrystalline anisotropy", "settings": {"functional": "r2SCAN", "self-consistent": false}}, "method": {"name": "magnetocrystalline anisotropy, for the crystal as relaxed in r²SCAN+U (U = 3 eV on Cu)", "program": "dft"}, "notes": ["The remaining notes are on the crystal's structure and ground state.", "r²SCAN+U can choose the wrong magnetic order, or give one to a crystal that really has none.", "Where Cu is beyond divalent, the gap and the moments can be false: r²SCAN with a U gave both to LaCuO₃, whose films are paramagnetic metals (Wang et al., arXiv:2504.07369, 2025).", "With a U, an order of the d orbitals can distort a crystal far more than it really does."], "caution": "The crystal's structure or ground state is in some doubt; see the notes after the results.", "structure": {"cell": {"a": 6.325, "b": 6.643, "c": 7.226, "alpha": 80.1, "beta": 80.74, "gamma": 72.13}, "sites": [["Ag", "1a", 0, 0, 0], ["Ag", "2i", 0.0078, 0.241, 0.5035], ["Ag", "2i", 0.4786, 0.2862, 0.7039], ["Ag", "2i", 0.4906, 0.2144, 0.2281], ["Cu", "1c", 0, 0.5, 0], ["F", "2i", 0.0866, 0.2348, 0.8001], ["F", "2i", 0.1059, 0.268, 0.1844], ["F", "2i", 0.2979, 0.4522, 0.4693], ["F", "2i", 0.3017, 0.5086, 0.9032], ["F", "2i", 0.3076, 0.9254, 0.4868], ["F", "2i", 0.3316, 0.8756, 0.0695]], "relaxed_in": "r²SCAN+U (U = 3 eV on Cu)", "starting_structure": "a calculated one from the Alexandria database"}, "ground_state": {"method": "r²SCAN+U", "program": "dft", "energy_above_hull_meV_per_atom": 26, "magnetic_order": "ferrimagnetic", "kind_of_order_is_decided_in_this_method": false}, "notes_on_the_results": {"notes": ["The anisotropy is not settled, since second variation couldn't be solved, and self-consistent runs alone aren't made for an order of so low a symmetry. The finest k-mesh has 60 points, with a smearing of 0.05 eV.", "The remaining notes are on the crystal's structure and ground state.", "The crystal's relaxation moved far from the starting structure.", "The crystal's relaxation began in space group R-3 with 20 atoms in the primitive cell, and didn't keep that symmetry.", "The magnetic order is undecided, since the lowest states are too close to rank with confidence.", "The crystal has moments on Ag, which has no U, and in our tests on such compounds so narrow a gap in r²SCAN+U was typically a seventh of HSE06's."]}, "run_times": {"this_calculation": ["r²SCAN single point with force-theorem magnetic anisotropy, stopped by an error (20 atoms, 60 k-points, spin-polarised): 56 s on 16 vCPUs (AMD EPYC).", "r²SCAN single point (20 atoms, 60 k-points, spin-polarised): 35 s on 16 vCPUs (AMD EPYC).", "pymatgen, Ewald sums of magnetic dipoles: 1 s on 4 vCPUs (AMD EPYC).", "Together these used 24 vCPU-minutes."]}}